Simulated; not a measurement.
{"formula": "BiGeF5", "space_group": "P1", "property": "Bader charges", "method": {"name": "r²SCAN, with Bader's analysis of the density", "program": "our DFT code", "known_error": "In our tests on over 100 crystals, our DFT code's and VASP's mean charges of an element differed by 0.01 e in the median, and by about 0.3 e at most, in perchlorates, where our DFT code's match a calculation with all the electrons."}, "notes": ["A Bader charge is not an oxidation state: in a salt it's usually smaller, and in an alloy it also counts how the atoms share the space.", "Our own script averages the atoms' charges, and gives any maximum of the density on a bond between two like atoms of a non-metal or metalloid to those atoms.", "The values leave out spin–orbit coupling.", "The remaining notes are on the crystal's structure and ground state.", "Without spin–orbit coupling, the gap in r²SCAN of a compound of Pb, Bi or Po can be far wider than the real one, as it is in PbTe and Bi₂Te₃.", "With spin–orbit coupling a gap in r²SCAN is usually too narrow, so it needn't be nearer the real one than the gap without."], "caution": "The crystal's structure or ground state is in some doubt; see the notes after the results.", "values": {"mean_charges_e": {"Bi": 2.3, "Ge": 1.53, "F": -0.77}, "mean_basin_volumes_Å3": {"Bi": 17.1, "Ge": 20.1, "F": 15.0}}, "structure": {"cell": {"a": 4.938, "b": 6.8, "c": 7.163, "alpha": 97.31, "beta": 107.9, "gamma": 93.8}, "sites": [["Bi", "1a", 0, 0, 0], ["Bi", "1a", 0.4874, 0.4942, 0.0231], ["Ge", "1a", 0.1819, 0.736, 0.4634], ["Ge", "1a", 0.7424, 0.2378, 0.561], ["F", "1a", 0.0941, 0.2777, 0.7887], ["F", "1a", 0.1046, 0.9684, 0.3376], ["F", "1a", 0.0682, 0.8384, 0.6738], ["F", "1a", 0.1177, 0.6597, 0.0518], ["F", "1a", 0.3078, 0.3032, 0.1862], ["F", "1a", 0.5937, 0.4268, 0.6988], ["F", "1a", 0.6308, 0.0429, 0.6954], ["F", "1a", 0.6102, 0.8367, 0.9966], ["F", "1a", 0.7506, 0.2293, 0.0717], ["F", "1a", 0.7841, 0.6256, 0.3326]], "relaxed_in": "r²SCAN", "starting_structure": "a calculated one from the Alexandria database"}, "ground_state": {"method": "r²SCAN", "program": "our DFT code", "energy_above_hull_meV_per_atom": 47, "magnetic_order": "none"}, "notes_on_the_results": {"notes": ["The remaining notes are on the crystal's structure and ground state.", "The crystal's relaxation moved far from the starting structure."]}, "run_times": {"this_property": ["Our DFT code, r²SCAN single point with Bader charges (14 atoms, 200 k-points): 16 s on 16 vCPUs (AMD EPYC)."]}}